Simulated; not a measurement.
{"formula": "Hf3Pt12Zn", "space_group": "P4/mmm", "property": "orbital make-up of the electronic states", "method": {"name": "r²SCAN, with Löwdin's projections of the states", "program": "our DFT code", "known_error": "In our tests on 61 crystals, our DFT code and VASP agreed within 0.05 eV on a centre and 1 point on a share nine times in ten, but another choice of orbitals often changes a share by 10 to 60% of itself, and typically moves a centre by 0.1 eV, or by 0.3 for an early metal's d and 0.7 for a metal's p."}, "notes": ["Our DFT code projects the states on free atoms' orbitals, made orthogonal by Löwdin's method, and our own script averages over energy, so counts and shares are approximate.", "A shell's centre is the mean energy of the middle 80% of its filled states, over all its element's atoms, and its marks are the means around their 10% and 90% points. Its count includes its share of the bonds, so a formally empty shell has one too.", "In our tests against measurement (in arXiv:1505.05245 and arXiv:2007.11150), r²SCAN put the d states of Zn and Cd 1.6 to 3.2 eV too high.", "Energies are from the Fermi level, and states are counted down to −12 eV, or −17 for Hf 5d and Zn 3d. A shell may have gaps between its marks, so its centre is a mean and needn't be a level. Weight in a distant band can pull a mark far out, and the centre too.", "Densities of states are of both spins, and are converged to about 5%, except beside narrow peaks and in dips. Those at the Fermi level are averaged over about 0.1 eV, so beside a steep edge they take in its tail.", "The rest of the states lies in shells that aren't named, such as most elements' outer s, or in no orbital, as between the atoms. Most metals' empty p shells aren't projected on, so their neighbours' counts and shares take in part of that weight.", "These states are calculated without spin–orbit coupling, which would split Hf 5d and Pt 5d."], "values": {"filled_shells": {"Hf 5d": {"electrons_per_atom": 2.9, "centre_eV": -3.92, "lower_mark_eV": -6.5, "upper_mark_eV": -1.1}, "Pt 5d": {"electrons_per_atom": 9.0, "centre_eV": -3.6, "lower_mark_eV": -6.0, "upper_mark_eV": -1.2}, "Zn 3d": {"electrons_per_atom": 10.0, "centre_eV": -7.04, "lower_mark_eV": -7.4, "upper_mark_eV": -5.8}}, "states_at_the_fermi_level_per_eV_per_atom": 0.42, "mean_states_per_eV_per_atom_in_ranges_from_the_fermi_level": {"−1.5 to 0 eV": 0.72, "−0.3 to 0 eV": 0.58, "0 to 0.3 eV": 0.31, "0 to 1.5 eV": 0.2}, "shares_at_the_fermi_level_percent": {"Pt 5d": 82, "Hf 5d": 6, "the rest": 11}, "states_at_the_fermi_level_per_eV_per_atom_of_its_element": {"Hf 5d": 0.14, "Pt 5d": 0.46, "Zn 3d": 0.006}}, "structure": {"cell": {"a": 3.989, "c": 15.84}, "sites": [["Hf", "1a", 0, 0, 0], ["Hf", "2g", 0, 0, 0.2572], ["Pt", "1c", 0.5, 0.5, 0], ["Pt", "1d", 0.5, 0.5, 0.5], ["Pt", "2h", 0.5, 0.5, 0.2522], ["Pt", "4i", 0, 0.5, 0.1265], ["Pt", "4i", 0, 0.5, 0.3786], ["Zn", "1b", 0, 0, 0.5]], "relaxed_in": "r²SCAN", "starting_structure": "a calculated one from the Alexandria database"}, "ground_state": {"method": "r²SCAN", "program": "our DFT code", "energy_above_hull_meV_per_atom": 0, "magnetic_order": "none"}, "notes_on_the_results": {"notes": ["Within 1.5 eV of the Fermi level the density of states, per eV and atom and averaged over about 0.1 eV, is highest (1.02) at the upper end of that range. Within 1.5 eV of the Fermi level it is lowest (0.040) at +0.65 eV."]}, "run_times": {"this_property": ["Our DFT code, r²SCAN single point with density of states (16 atoms, 243 k-points, 1,445-point k-mesh for the density of states): 35 s on 16 vCPUs (AMD EPYC)."]}}